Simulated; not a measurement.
{"formula": "HfCrZn4", "space_group": "F-43m", "property": "orbital make-up of the electronic states", "method": {"name": "r²SCAN, with Löwdin's projections of the states", "program": "our DFT code", "known_error": "In our tests on 61 crystals, our DFT code and VASP agreed within 0.05 eV on a centre and 1 point on a share nine times in ten, but another choice of orbitals often changes a share by 10 to 60% of itself, and typically moves a centre by 0.1 eV, or by 0.3 for an early metal's d and 0.7 for a metal's p."}, "notes": ["Our DFT code projects the states on free atoms' orbitals, made orthogonal by Löwdin's method, and our own script averages over energy, so counts and shares are approximate.", "A shell's centre is the mean energy of the middle 80% of its filled states, over all its element's atoms, and its marks are the means around their 10% and 90% points. Its count includes its share of the bonds, so a formally empty shell has one too.", "In our tests against measurement (in arXiv:1505.05245 and arXiv:2007.11150), r²SCAN put the d states of Zn and Cd 1.6 to 3.2 eV too high.", "Energies are from the Fermi level, and states are counted down to −17 eV. A shell may have gaps between its marks, so its centre is a mean and needn't be a level. Weight in a distant band can pull a mark far out, and the centre too.", "Densities of states are of both spins, and are converged to about 5%, except beside narrow peaks and in dips. Those at the Fermi level are averaged over about 0.1 eV, so beside a steep edge they take in its tail.", "The rest of the states lies in shells that aren't named, such as most elements' outer s, or in no orbital, as between the atoms. Most metals' empty p shells aren't projected on, so their neighbours' counts and shares take in part of that weight.", "These states are calculated without spin–orbit coupling, which would split Hf 5d.", "The remaining notes are on the crystal's structure and ground state.", "r²SCAN puts the magnetic metals Cr, Fe and Co too low in energy beside many of their compounds, so one that has been made can seem unstable, most of all where that element is among its competing phases.", "r²SCAN can give a metal moments that are too large, or that the real one lacks, and can choose the wrong order."], "values": {"filled_shells": {"Hf 5d": {"electrons_per_atom": 3.7, "centre_eV": -2.38, "lower_mark_eV": -6.7, "upper_mark_eV": -0.3}, "Cr 3d": {"electrons_per_atom": 5.3, "centre_eV": -1.94, "lower_mark_eV": -3.7, "upper_mark_eV": -0.7}, "Zn 3d": {"electrons_per_atom": 9.9, "centre_eV": -7.86, "lower_mark_eV": -8.6, "upper_mark_eV": -7.3}}, "states_at_the_fermi_level_per_eV_per_atom": 0.64, "mean_states_per_eV_per_atom_in_ranges_from_the_fermi_level": {"−1.5 to 0 eV": 0.43, "−0.3 to 0 eV": 0.56, "0 to 0.3 eV": 0.43, "0 to 1.5 eV": 0.5}, "shares_at_the_fermi_level_percent": {"Hf 5d": 42, "Cr 3d": 33, "Zn 3d": 2, "the rest": 23}, "states_at_the_fermi_level_per_eV_per_atom_of_its_element": {"Hf 5d": 1.63, "Cr 3d": 1.27, "Zn 3d": 0.015}}, "structure": {"cell": {"a": 7.096}, "sites": [["Hf", "4a", 0, 0, 0], ["Cr", "4c", 0.25, 0.25, 0.25], ["Zn", "16e", 0.6246, 0.6246, 0.6246]], "relaxed_in": "r²SCAN", "starting_structure": "a calculated one from the Alexandria database"}, "ground_state": {"method": "r²SCAN", "program": "our DFT code", "energy_above_hull_meV_per_atom": 70, "magnetic_order": "ferromagnetic"}, "notes_on_the_results": {"notes": ["Within 1.5 eV of the Fermi level the density of states, per eV and atom and averaged over about 0.1 eV, is highest (0.87) at +0.90 eV. It stays above half of that from +0.43 to +1.08 eV. Within 1.5 eV of the Fermi level it is lowest (0.18) at +1.20 eV."]}, "run_times": {"this_property": ["Our DFT code, r²SCAN single point with density of states (6 atoms, 9×9×9 k-mesh, 16×16×16 k-mesh for the density of states, spin-polarised): 54 s on 4 vCPUs (AMD EPYC)."]}}